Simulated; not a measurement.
{"formula": "NaBS2", "space_group": "R-3c", "property": "Seebeck coefficient against doping and temperature", "of": {"carriers": "holes"}, "method": {"name": "Boltzmann equation at a constant relaxation time, on r²SCAN's bands with spin–orbit coupling", "program": "The DFT code and BoltzTraP2 26.3.1", "known_error": "In our only tests with gaps over 1 eV in r²SCAN, on three oxides and TiCoSb, whose gaps reach 2.2 eV, it fell short of all 14 measured coefficients, typically by a third."}, "notes": ["BoltzTraP2 interpolated the bands from 110 k-points that symmetry leaves distinct, and misses further points near the edges by about 2 meV.", "Each mass is that of one parabolic band with as many holes and the same conductivity or Seebeck coefficient.", "The values without an axis are for grains of all orientations side by side.", "While one sign of carrier conducts, the coefficient depends on how the relaxation time changes with energy, and not on its length. The second set of values has scattering in proportion to the density of states, which in doped crystals missed measurements by more, nearly always falling short, and sometimes had the wrong sign.", "Doping only moves the Fermi level in the static crystal's bands, which is crude at 10²¹ per cm³. Phonon drag and polarons are left out, and whether the crystal can be so doped or so heated isn't calculated.", "The remaining notes are on the crystal's structure and ground state.", "The gap in r²SCAN is typically 20 to 30% too narrow, by our tests."], "structure": {"cell": {"a": 15.09, "c": 7.475}, "sites": [["Na", "18e", 0.4624, 0, 0.25], ["B", "18e", 0.1182, 0, 0.25], ["S", "18e", 0.2354, 0, 0.25], ["S", "18e", 0.8764, 0, 0.25]], "relaxed_in": "r²SCAN", "starting_structure": "a measured one from the Crystallography Open Database"}, "values": {"net_doping_per_cm3": [1e+18, 1e+19, 1e+20, 1e+21], "seebeck_coefficient_microvolt_per_K": {"300 K": [507, 312, 145, 51], "600 K": [623, 426, 239, 92], "900 K": [685, 487, 294, 120]}, "seebeck_coefficient_with_scattering_by_density_of_states_microvolt_per_K": {"300 K": [437, 243, 75, 15], "600 K": [536, 340, 155, 33], "900 K": [601, 403, 211, 56]}, "seebeck_coefficient_by_axis_microvolt_per_K": {"a": {"300 K": [504, 309, 141, 49], "600 K": [618, 421, 234, 89], "900 K": [680, 482, 288, 116]}, "c": {"300 K": [532, 338, 177, 64], "600 K": [662, 465, 275, 109], "900 K": [717, 518, 322, 136]}}, "conductivity_over_relaxation_time_1e18_per_ohm_m_s": {"300 K": [0.033, 0.33, 3.1, 23], "600 K": [0.028, 0.28, 2.7, 21], "900 K": [0.023, 0.23, 2.3, 18]}, "conductivity_over_relaxation_time_by_axis_1e18_per_ohm_m_s": {"a": {"300 K": [0.045, 0.45, 4.1, 28], "600 K": [0.037, 0.37, 3.5, 26], "900 K": [0.03, 0.3, 2.9, 23]}, "c": {"300 K": [0.009, 0.091, 0.96, 11], "600 K": [0.01, 0.1, 1.0, 11], "900 K": [0.01, 0.1, 1.0, 9.5]}}, "fermi_level_below_the_valence_band_top_eV": {"300 K": [-0.09, -0.02, 0.06, 0.23], "600 K": [-0.24, -0.12, 0.01, 0.21], "900 K": [-0.42, -0.24, -0.06, 0.18]}, "conductivity_mass_in_electron_masses": {"300 K": [0.85, 0.86, 0.91, 1.2], "600 K": [1.0, 1.0, 1.1, 1.3], "900 K": [1.2, 1.2, 1.2, 1.5]}, "seebeck_mass_in_electron_masses": {"300 K": [1.1, 1.1, 1.3, 1.7], "600 K": [1.4, 1.4, 1.4, 1.6], "900 K": [1.5, 1.5, 1.5, 1.5]}, "highest_power_factor_over_relaxation_time_1e10_W_per_m_K2_s": {"300 K": 7.2, "600 K": 20, "900 K": 29}, "doping_at_that_power_factor_per_cm3": {"300 K": 3e+20, "600 K": 4e+20, "900 K": 5e+20}, "seebeck_coefficient_at_that_power_factor_microvolt_per_K": {"300 K": 93, "600 K": 138, "900 K": 166}, "with_a_coefficient_of_at_least_100_microvolt_per_K": {"highest_power_factor_over_relaxation_time_1e10_W_per_m_K2_s": {"300 K": 7.2}, "doping_at_that_power_factor_per_cm3": {"300 K": 3e+20}, "seebeck_coefficient_at_that_power_factor_microvolt_per_K": {"300 K": 101}}, "gap_of_these_bands_eV": 2.84}, "ground_state": {"method": "r²SCAN", "program": "dft", "energy_above_hull_meV_per_atom": 3, "magnetic_order": "none"}, "notes_on_the_results": {"notes": ["The bands have a gap of 2.84 eV, against a gap of 2.84 eV without spin–orbit coupling.", "Within 0.3 eV of their top, the valence bands have maxima at Γ (one valley) and at Γ (one valley, 0.08 eV lower).", "The highest power factor is sought among the dopings of 10¹⁷ to 10²¹ per cm³ that give the coefficient the carriers' own sign, and leave the Fermi level within 0.5 eV of the gap. At 300 K its coefficient is under 100 μV/K in size, so the carriers' own conduction of heat would leave a poor thermoelectric."]}, "run_times": {"this_property": ["r²SCAN+SOC single point with band energies, 3 runs (24 atoms, 3×3×3 k-mesh): from 16 s (bands at 14 k-points) to 71 s (bands at 84 k-points) on 16 vCPUs (AMD EPYC), summing to 1.9 min.", "BoltzTraP2, band interpolation and Boltzmann transport (24 atoms, 12 bands, 110 irreducible k-points): 3 s on 4 vCPUs (Intel Xeon).", "BoltzTraP2, band interpolation and search for valleys (24 atoms, 12 bands, 110 irreducible k-points): 2 s on 4 vCPUs (Intel Xeon).", "Together these used 31 vCPU-minutes."]}}